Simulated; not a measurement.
{"formula": "CdZn3Se4", "space_group": "Amm2", "property": "band gap's change with temperature", "method": {"name": "the non-adiabatic theory of Allen, Heine and Cardona, with r²SCAN's electrons and harmonic phonons from displaced atoms in a supercell, and a learned potential's thermal expansion", "program": "VASP 6.6.1, with our DFT code for the Born charges, the electronic permittivity and the expansion's effect on the gap; UPET 0.3.1 for the learned potentials; phonopy 4.13.0 to test the phonons; and our own scripts for the force constants, the longest polar waves, Fröhlich's estimate and the expansion", "known_error": "In our tests on tetrahedral group IV, III–V and II–VI semiconductors, 12 slopes near 300 K were typically 12% off measurement, mostly too gentle, and 15 zero-point shifts 40% off (most against the values in Miglio et al., arXiv:2011.12765), mostly too large in size, but other crystals may err far more: in LiH the method missed nearly all of the gap's measured fall from 0 to 300 K."}, "notes": ["Each shift, and each change of the cell, is from the static crystal, whose atoms are at rest. A band edge's shift is positive upward in energy. The edges' wave vectors are the ground state's, and a real or warm crystal may order its valleys otherwise. Excitons, spin–orbit coupling and the phonons' anharmonicity are left out.", "The thermal expansion is by the quasi-harmonic approximation to first order, in the learned potential PET-OMAD, on a structure that the potential relaxed and DFT didn't. Its strains are put on the cell that is given, and DFT gives their effect on the gap.", "Such potentials' expansions are typically 10 to 20% off measurement, and sometimes far more, and they often err on which axis expands more.", "The phonons were calculated in one supercell, of 64 atoms and with one wave vector for its electrons, and interpolated to a mesh of 20×12×12, with a correction for longer polar waves.", "The interpolation has the atoms' dipoles but not their quadrupoles, which overstates the piezoelectric coupling to sound, and can steepen the gap's fall by a few hundredths of a meV/K.", "The vibrations are calculated without rVV10, in the cell that was relaxed with it.", "Fröhlich's binding, αħω, is what the field of the polar phonons alone would give a carrier at its band edge, and is only for comparison. Its mass is the square of the mean of √m over directions and over the edge's bands, a polar phonon's energy from the edge.", "The gap at 300 K is the ground state's gap plus the shift, so it has that gap's error.", "The remaining notes are on the crystal's structure and ground state.", "The gap in r²SCAN+rVV10 is typically 20 to 30% too narrow, by our tests."], "caution": "The crystal's structure or ground state is in some doubt; see the notes after the results.", "values": {"slope_at_300_K_meV_per_K": -0.35, "zero_point_shift_meV": -69, "shift_at_300_K_meV": -143, "change_from_0_to_300_K_meV": -74, "band_gap_at_300_K_in_r²SCAN+rVV10_eV": 1.32, "by_vibrations_at_a_fixed_lattice": {"slope_at_300_K_meV_per_K": -0.29, "zero_point_shift_meV": -56, "shift_at_300_K_meV": -121}, "by_thermal_expansion": {"slope_at_300_K_meV_per_K": -0.06, "zero_point_shift_meV": -13, "shift_at_300_K_meV": -22}, "valence_edge_at_a_fixed_lattice": {"at": "Γ", "slope_at_300_K_meV_per_K": 0.15, "zero_point_shift_meV": 33, "shift_at_300_K_meV": 65}, "conduction_edge_at_a_fixed_lattice": {"at": "Γ", "slope_at_300_K_meV_per_K": -0.14, "zero_point_shift_meV": -23, "shift_at_300_K_meV": -56}, "frohlich_coupling": {"hole": 0.81, "electron": 0.38}, "frohlich_binding_meV": {"hole": 24, "electron": 11}, "frohlich_mass_m_e": {"hole": 0.54, "electron": 0.12}, "mean_electronic_permittivity": 6.5, "mean_static_permittivity": 9.6, "mean_polar_phonon_meV": 29, "mean_phonon_meV": 18, "rms_displacement_along_one_axis_pm": {"Zn": {"0 K": 4.9, "300 K": 11.7}, "Se": {"0 K": 4.3, "300 K": 10.3}, "Cd": {"0 K": 4.6, "300 K": 12.9}}, "volume_change_in_a_learned_potential_percent": {"0 K": 0.39, "300 K": 0.69}, "axes_change_at_300_K_in_a_learned_potential_percent": {"a": 0.21, "b": 0.19, "c": 0.28}}, "measured": ["Measured on Zn3CdSe4 (alloy, F-43m): band gap 2.46 eV (film, 15 K, photoluminescence)."], "structure": {"cell": {"a": 4.057, "b": 8.147, "c": 11.548}, "sites": [["Cd", "2a", 0, 0, 0], ["Zn", "2a", 0, 0, 0.4969], ["Zn", "4e", 0.5, 0.2486, 0.2477], ["Se", "2b", 0.5, 0, 0.3722], ["Se", "2b", 0.5, 0, 0.8606], ["Se", "4d", 0, 0.2381, 0.6284]], "relaxed_in": "r²SCAN+rVV10", "starting_structure": "a calculated one from the Materials Project"}, "ground_state": {"method": "r²SCAN+rVV10", "program": "our DFT code", "energy_above_hull_meV_per_atom": 19, "band_gap_eV": 1.46, "magnetic_order": "none"}, "notes_on_the_results": {"notes": ["A second learned potential, PET-MAD, gives its own expansion, likewise of a structure that it relaxed, which moves the gap by −13 meV at 0 K and −29 meV at 300 K, with a slope of −0.082 meV/K.", "Halving that mesh moves the shifts at 0 and 300 K by 16 and 10 meV, and the slope by 0.02 meV/K.", "In VASP's runs for the vibrations, the gap between the wave vectors of the ground state's edges is 1.50 eV before any shift.", "The remaining notes are on the crystal's structure and ground state.", "Another structure of this formula, one from the Materials Project in space group P-43m, lies 6 meV per atom below the crystal."]}, "run_times": {"this_property": ["Our DFT code, r²SCAN single point (8 atoms, 120 k-points): 10 s on 4 vCPUs (AMD EPYC).", "Our DFT code, r²SCAN DFPT permittivity and Born charges with their ground state (8 atoms, 120 k-points, 528-point k-mesh for the density and further k-points of its own for the field's response): 59 s on 16 vCPUs (AMD EPYC).", "The learned potential PET-OMAD, relaxation, and quasi-harmonic phonons in supercells (8-atom unit cell): 72 s on 4 vCPUs (AMD EPYC).", "Our DFT code, r²SCAN+rVV10 single point, 7 runs (8 atoms, 224 k-points): 18 to 22 s each on 4 vCPUs (AMD EPYC), summing to 2.3 min.", "Our DFT code, r²SCAN+rVV10 single point with band energies, 7 runs (8 atoms, 54 k-points, bands at 38 k-points): 12 to 15 s each on 4 vCPUs (AMD EPYC), summing to 96 s.", "The learned potential PET-MAD, relaxation, and quasi-harmonic phonons in supercells (8-atom unit cell): 2.1 min on 4 vCPUs (AMD EPYC)."]}}